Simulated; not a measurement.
{"formula": "Sr2YCu2AlO7", "space_group": "Ima2", "property": "refractive index and optical absorption", "method": {"name": "r²SCAN by independent particles, moved to HSE06's gap, without excitons, local fields, phonons or spin–orbit coupling", "program": "dft", "known_error": "We have no test on magnets, and in our tests on 54 other crystals with direct gaps over 1.2 eV, it missed the refractive index measured below the gap by 3% on average."}, "notes": ["The onsets share the error of HSE06's gap. In our tests on nine magnetic oxides of copper, HSE06's gap was always wider than the measured one, by 1.4 eV on average.", "Coordinates of k are in the reciprocal axes of the conventional cell.", "The remaining notes are on the crystal's structure and ground state.", "A non-collinear magnetic order, of which none was calculated, may be lower.", "r²SCAN can choose the wrong magnetic order, or give one to a crystal that really has none."], "caution": "Some of these results are doubtful; see the notes after them.", "structure": {"cell": {"a": 22.528, "b": 5.487, "c": 5.359}, "sites": [["Sr", "8c", 0.1528, 0.0173, 0], ["Y", "4a", 0, 0, 0.0027], ["Cu", "8c", 0.0729, -0.0006, 0.5035], ["Al", "4b", 0.25, 0.5742, 0.9665], ["O", "4b", 0.25, 0.6476, 0.6407], ["O", "8c", 0.0626, 0.2451, 0.249], ["O", "8c", 0.0659, 0.7459, 0.2578], ["O", "8c", 0.1799, 0.0514, 0.5239]], "relaxed_in": "r²SCAN", "starting_structure": "a calculated one from the Materials Project"}, "values": {"refractive_index_at_long_wavelengths": 2.08, "electronic_permittivity": 4.32, "refractive_index_at_589_nm": 2.2, "refractive_index_at_589_nm_by_polarisation": {"along a": 1.88, "along b": 2.36, "along c": 2.33}, "birefringence_at_long_wavelengths": 0.357, "birefringence_at_589_nm": 0.487, "abbe_number": 9.8, "onset_of_direct_absorption_at_1_per_μm_eV": 3.47, "onset_above_band_gap_eV": 0.7, "onset_of_direct_absorption_at_10_per_μm_eV": 3.54, "direct_absorption_at_589_nm_per_μm": 0, "efficiency_of_an_ideal_solar_cell_0.5_μm_thick_by_direct_absorption_percent": 1.1}, "ground_state": {"method": "r²SCAN", "program": "dft", "energy_above_hull_meV_per_atom": 7, "magnetic_order": "antiferromagnetic"}, "notes_on_the_results": {"notes": ["Every transition is moved up by 2.26 eV, which makes the least direct gap 3.47 eV, as in HSE06. The band gap in HSE06 is 2.77 eV, and without phonons nothing is absorbed between the two.", "The transition across r²SCAN's least direct gap, at the zone-boundary point k = (0, 0.5, 0.5), is weak: its Kane energy 2|p|²/m is 0.06 eV, as a mean over polarisations (0.18 along a, 0.00 along b and 0.01 along c). No transition at that point up to 3.0 eV higher has a mean Kane energy of 1 eV. But absorption is strong just above that gap, so the transition across the least direct gap doesn't describe the edge.", "Up to 10 eV, the mean ε₂, smoothed, has peaks of 11 at 3.7 eV and 0.93 at 5.8 eV.", "Sunlight (AM1.5G) offers 3.4 mA/cm² above the band gap of 2.77 eV, of which a film 500 nm thick on a mirror, with no reflection at its front, absorbs 0.5 by direct transitions. With only the radiative loss of a perfect absorber with that gap, a film's efficiency would be 1.1%. With so indirect a gap a real film also absorbs with a phonon's help, as silicon does, and could be far more efficient. That is as uncertain as the absorption near the edge.", "The shift exceeds the gap that it corrects, so the strength of the absorption near the edge is uncertain. Where that absorption is strong, the index is uncertain too, even at long wavelengths. In a magnet one shift for all transitions is crude, and those within an ion's own shell, which colour many such crystals, are missing.", "The remaining notes are on the crystal's structure and ground state.", "Without a U, the gap in r²SCAN of a compound with moments on an open d shell can be several times too narrow."]}, "run_times": {"this_property": ["HSE06 single point with band energies (26 atoms, 25 k-points, bands at 7 k-points, spin-polarised): 2.7 min on 16 vCPUs (AMD EPYC).", "r²SCAN single point with independent-particle optics, 2 runs (26 atoms, 147 k-points, spin-polarised): 2.0 min (1 k-point for the optics, 63 empty bands) and 61 min (104 empty bands) on 16 vCPUs (AMD EPYC).", "Together these used 18 vCPU-hours."]}}